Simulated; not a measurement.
{"step": "cyclo[CCCCHCH]* → CCHCHCC*", "face": "ScSi(010)", "about": "Part of a network of reactions for the thermal atomic layer deposition of ScSi on itself. The slab was cut from the crystal at rev-vdW-DF2's lattice (a = 3.975, b = 9.870, c = 3.658 Å), and is 7.6 Å thick, with its lowest 50% of atoms held and Sc and Si outermost. In rev-vdW-DF2 it had the lowest surface energy of 26 endings of 9 low-index faces that aren't polar, each in its smallest cell, at chemical potentials midway between those of the film's equilibria with its two neighbouring solids. In rev-vdW-DF2's tests of this slab with Cl, CO and an adatom, a finer k-mesh than the energies' moved an energy of adsorption by up to 0.01 eV (0.6%), a wider cell (where the site was the same) by 0.007 eV (0.3%), and more held layers by 0.02 eV (1.1%), where the percentages are of those energies' mean size. Its low work function can bring the program's warning of density in the vacuum, but 7.5 Å more vacuum moved the energies of HN(CH₃)₂, CH₃ and Br by at most 0.001 eV (0.1% of their binding).", "method": "Plane-wave PAW DFT in our DFT code. rev-vdW-DF2 made the structures and vibrations, from starts that learned potentials proposed, and r²SCAN+rVV10, optB88-vdW and RPBE are single points on those structures. optB88-vdW is close kin to rev-vdW-DF2, so their agreement shows little, and RPBE has no dispersion, so it binds large fragments too weakly. A star marks what is adsorbed. Each fragment is alone in its cell on a clean face, where a film that grows is crowded and rough. Energies are electronic, with no zero-point energy unless they say so. The slab is Sc32Si32, with its lowest 32 atoms held, in a cell of 1.16 nm² by 25 Å, with a dipole correction. Its k-mesh is 2×2 shifted for structures and 3×3 for energies, which are extrapolated from a Gaussian smearing of 0.2 eV. Each energy had a search for lower electronic states. rev-vdW-DF2's also tested for a magnet, and the other methods have spin only where it found one. Wavenumbers are with the slab held still, so by the reduced mass the stretch of a bond to one of its atoms is too low, by up to about half where that atom is much the lighter. Reactants and products are each at their lowest found, and apart, from runs that aren't among those timed here. Atoms count as bonded within 1.22 times the sum of their covalent radii plus 0.1 Å, and hollows of different stacking aren't told apart.", "search": "The learned potential PET-MAD began 18 scans and 40 guesses with the bonds half made, and refined the lowest, which it also tried at 24 other places. Another learned potential climbed from 32 copies of the lowest tops. DFT tried 2 of the lowest paths, and a lower one may exist. Moves between sites and conformers are taken to be faster than the step. One calculator jumped between all these structures, which is the likely cause of any warning on its trajectory's energy.", "known_errors": ["Against 15 barriers of small molecules on Ru, Rh, Ir and NiAl, derived from measurements (three are those of functionals that match molecular beams, one of them RPBE), the mean absolute error was 0.41 eV (46% of the mean size) in rev-vdW-DF2, 0.50 (55%) in r²SCAN+rVV10, 0.35 (39%) in optB88-vdW and 0.16 (18%) in RPBE. On average rev-vdW-DF2 put the 7 from the gas 0.56 eV (77%) too low, the 5 splittings on the surface 0.29 eV (31%) too low and the 3 recombinations 0.28 eV (22%) too high. In rev-vdW-DF2, 29 differences between them of over 0.2 eV (0.87 on average) were 58% off, and 86% had the right sign. So rev-vdW-DF2 missed our pass mark (0.2 eV and 25%, with differences under 50% off and 85% right in sign). RPBE met it. Trends between faces are barely tested. No measured case had a halogen, a precursor or a large ligand, or was on Mo or a silicide.", "A random 162 steps were searched again on PET-MAD alone, about three times as hard and from another seed. In rev-vdW-DF2 its top was over 0.1 eV lower (about 14% of a typical barrier) in 24, and that much higher in 11. Only 10 of the lower ones were converged saddles that lead to the products, and those were at most 0.5 eV lower.", "As a test of the program alone, VASP made r²SCAN+rVV10 single points on the same structures for 1099 steps of smaller fragments without spin. Its barriers differed from our DFT code's by a mean 0.004 eV (0.6% of their mean size), and by at most 0.03."], "outcome": "The top is a saddle that was converged on DFT's forces, with a negative curvature along its mode. DFT relaxations from its two sides gave the structures before and after it. Those could stop at 0.05 eV/Å, so either may be a shelf and no true minimum.", "top_above_the_reactants_eV": {"rev-vdW-DF2": 1.04, "r²SCAN+rVV10": 1.15, "optB88-vdW": 1.02, "RPBE": 1.13, "range": "0.13 eV, 12% of their mean size (0.13 eV without RPBE)"}, "reaction_energy_eV": {"rev-vdW-DF2": 0.82, "r²SCAN+rVV10": 0.88, "optB88-vdW": 0.79, "RPBE": 0.9, "range": "0.11 eV, 13% of their mean size (0.09 eV without RPBE)", "signs": "agree"}, "rates": {"about": "By transition-state theory, at kT/h over the highest in free energy of the top and the two sides, with no tunnelling, diffusion or count of equivalent paths. Where two fragments meet, a constant is per site, and is to be multiplied by both coverages. The adsorbate's atoms vibrate harmonically on a rigid slab, with imaginary modes and those under 50 cm⁻¹ raised to that, which understates the entropy of what is loosely bound.", "°C": [200, 300, 400], "forward": {"rev-vdW-DF2_zero_point_change_to_the_top_eV": -0.07, "rev-vdW-DF2_prefactor_over_the_top_at_300_°C_per_s": "8.3e+12", "log10_rate_constant_per_s": {"rev-vdW-DF2": [2.5, 4.4, 5.7], "r²SCAN+rVV10": [1.4, 3.5, 4.9], "optB88-vdW": [2.7, 4.6, 5.9], "RPBE": [1.5, 3.6, 5.0], "range": [1.3, 1.1, 1.0], "range_without_RPBE": [1.3, 1.1, 1.0]}}, "backward": {"rev-vdW-DF2_zero_point_change_to_the_top_eV": 0.01, "rev-vdW-DF2_prefactor_over_the_top_at_300_°C_per_s": "5.7e+12", "log10_rate_constant_per_s": {"rev-vdW-DF2": [10.2, 10.7, 11.0], "r²SCAN+rVV10": [9.8, 10.3, 10.7], "optB88-vdW": [10.2, 10.6, 11.0], "RPBE": [10.1, 10.6, 10.9], "range": [0.4, 0.4, 0.3], "range_without_RPBE": [0.4, 0.4, 0.3]}}}, "in_rev-vdW-DF2": {"apart": {"cyclo[CCCCHCH]*": "C to 2 Sc and 1 Si; C to 2 Sc (×2); C to 1 Sc (×2)", "CCHCHCC*": "C to 2 Sc and 1 Si (×2); C to 2 Sc; C to 1 Sc"}, "along_the_path": {"before": {"eV_against_the_top_on_the_structures_mesh": -1.02, "parting_C1–C7_Å": 1.48, "bonded": "C to 2 Sc and 1 Si; C to 2 Sc (×2); C to 1 Sc (×2)"}, "top": {"eV_against_the_top_on_the_structures_mesh": 0.0, "parting_C1–C7_Å": 2.3, "bonded": "C to 4 Sc and 1 Si; C to 2 Sc; C to 1 Sc (×2); C to 2 Sc and 1 Si"}, "after": {"eV_against_the_top_on_the_structures_mesh": -0.12, "parting_C1–C7_Å": 2.94, "bonded": "C to 3 Sc and 1 Si; C to 2 Sc; C to 1 Sc (×2); C to 2 Sc and 1 Si"}}, "at_the_top": {"bonds_to_the_slab_Å": {"C1–Si(s)": [1.88], "C1–Sc(s)": [2.57, 2.59, 2.67, 2.69], "C2–Sc(s)": [2.31, 2.53], "C3–Sc(s)": [2.5], "C5–Sc(s)": [2.42], "C7–Si(s)": [2.12], "C7–Sc(s)": [2.12, 2.4]}, "own_bonds_Å": {"C1–C2": 1.4, "C2–C3": 1.42, "C3–H4": 1.09, "C3–C5": 1.43, "C5–H6": 1.1, "C5–C7": 1.41}, "bader_charge_e": -2.86, "bader_charges_e": {"C1": -1.24, "C2": -0.45, "C3": -0.12, "H4": 0.02, "C5": -0.15, "H6": 0.02, "C7": -0.94}, "work_function_eV": {"clean": 2.93, "with_it": 3.4}, "d_band_centre_of_the_bonded_atoms_when_clean_eV": 1.38, "largest_move_of_a_slab_atom_Å": 0.52, "wavenumbers_cm-1": "261i 150 182 244 290 337 372 487 547 630 749 795 848 1012 1060 1157 1273 1277 1366 3020 3064", "structure_Å": "C1 0.00 0.00 0.94; C2 0.73 -0.91 1.71; C3 1.79 -0.37 2.50; H4 2.36 -0.98 3.21; C5 2.15 0.99 2.27; H6 3.01 1.40 2.82; C7 1.48 1.73 1.28; Si(s) 0.04 -0.09 -0.94; Sc(s) -0.13 2.45 0.10; Sc(s) 2.54 -0.09 0.14; Sc(s) -2.42 -0.06 0.08; Sc(s) 0.29 -2.57 0.17; Si(s) 2.55 2.65 -0.30"}}, "run_times": ["a search for a fragment's poses with the learned potential PET-MAD (71 atoms): 514 s on 16 vCPUs (AMD EPYC).", "a search for a step's saddles with the learned potential PET-MAD (71 atoms): 497 s on 16 vCPUs (AMD EPYC).", "rev-vdW-DF2 search for a saddle and its ends in our DFT code, with the learned potential PET-MAD choosing the steps (71 atoms): 849 s on 16 vCPUs (Intel Xeon).", "rev-vdW-DF2 relaxation of a slab in our DFT code (64 atoms): 66 s on 16 vCPUs (Intel Xeon).", "rev-vdW-DF2 single point on a slab in our DFT code, with a search for lower electronic states, 3 runs (64 to 71 atoms): 26 to 242 s each on 16 vCPUs (AMD EPYC, Intel Xeon).", "r²SCAN+rVV10 single point on a slab in our DFT code, with a search for lower electronic states, 2 runs (64 to 71 atoms): 99 to 231 s each on 16 vCPUs (AMD EPYC, Intel Xeon).", "optB88-vdW single point on a slab in our DFT code, with a search for lower electronic states, 2 runs (64 to 71 atoms): 34 to 59 s each on 16 vCPUs (AMD EPYC, Intel Xeon).", "RPBE single point on a slab in our DFT code, with a search for lower electronic states, 2 runs (64 to 71 atoms): 48 to 91 s each on 16 vCPUs (Intel Xeon).", "searches for saddles and their ends with a learned potential, and not DFT (71 atoms): 34 s on one shared H100.", "rev-vdW-DF2 force constants of an adsorbate by finite differences in our DFT code, 2 runs (71 atoms): 225 to 426 s each on 16 vCPUs (AMD EPYC, Intel Xeon)."]}